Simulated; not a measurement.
{"formula": "Li4Ga3Si3O12Br", "space_group": "P-43n", "property": "Bader charges", "method": {"name": "r²SCAN, with Bader's analysis of the density", "program": "our DFT code", "known_error": "In our tests on over 100 crystals, our DFT code's and VASP's mean charges of an element differed by 0.01 e in the median, and by about 0.3 e at most, in perchlorates, where our DFT code's match a calculation with all the electrons."}, "notes": ["A Bader charge is not an oxidation state: in a salt it's usually smaller, and in an alloy it also counts how the atoms share the space.", "Our own script averages the atoms' charges, and gives any maximum of the density on a bond between two like atoms of a non-metal or metalloid to those atoms.", "The remaining notes are on the crystal's structure and ground state.", "The gap in r²SCAN is typically 20 to 30% too narrow, by our tests."], "values": {"mean_charges_e": {"Li": 0.91, "Ga": 1.98, "Si": 3.32, "O": -1.56, "Br": -0.88}, "mean_basin_volumes_Å3": {"Li": 3.5, "Ga": 8.7, "Si": 2.8, "O": 17.8, "Br": 50.5}}, "structure": {"cell": {"a": 8.551}, "sites": [["Li", "8e", 0.1785, 0.1785, 0.1785], ["Ga", "6c", 0.25, 0.5, 0], ["Si", "6d", 0.25, 0, 0.5], ["O", "24i", 0.0967, 0.3725, 0.6464], ["Br", "2a", 0, 0, 0]], "relaxed_in": "r²SCAN", "starting_structure": "a calculated one from the Materials Project"}, "ground_state": {"method": "r²SCAN", "program": "our DFT code", "energy_above_hull_meV_per_atom": 0, "magnetic_order": "none"}, "run_times": {"this_property": ["Our DFT code, r²SCAN single point with Bader charges (46 atoms, 54 k-points): 63 s on 4 vCPUs (AMD EPYC)."]}}